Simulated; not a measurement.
{"formula": "C8H10N14O4", "space_group": "P-1", "property": "band gap", "method": {"name": "HSE06, without phonons or spin–orbit coupling, but for the values that name the coupling", "program": "dft", "known_error": ""}, "notes": ["Coordinates of k are in the reciprocal axes of the conventional cell."], "structure": {"cell": {"a": 5.385, "b": 6.508, "c": 10.47, "alpha": 83.05, "beta": 77.88, "gamma": 72.41}, "sites": [["C", "2i", 0.0295, 0.2342, 0.0168], ["C", "2i", 0.0418, 0.9385, 0.5548], ["C", "2i", 0.3099, 0.8347, 0.5096], ["C", "2i", 0.3973, 0.2902, 0.9108], ["H", "2i", 0.0337, 0.5186, 0.2328], ["H", "2i", 0.1716, 0.7787, 0.9615], ["H", "2i", 0.1763, 0.1008, 0.2463], ["H", "2i", 0.1973, 0.2678, 0.7068], ["H", "2i", 0.456, 0.6725, 0.1684], ["O", "2i", 0.2776, 0.3877, 0.4747], ["O", "2i", 0.4092, 0.6563, 0.6983], ["N", "2i", 0.0442, 0.3188, 0.7824], ["N", "2i", 0.1541, 0.284, 0.8961], ["N", "2i", 0.1676, 0.0291, 0.345], ["N", "2i", 0.1879, 0.212, 0.1005], ["N", "2i", 0.3819, 0.8917, 0.3833], ["N", "2i", 0.4223, 0.2454, 0.0334], ["N", "2i", 0.4934, 0.6917, 0.5813]], "relaxed_in": "r²SCAN+rVV10", "starting_structure": "a measured one from the Crystallography Open Database"}, "values": {"band_gap_eV": 2.89, "gap_type": "indirect", "valence_top_at": "zone-boundary point k = (0, 0.5, 0.5)", "conduction_bottom_at": "zone-boundary point k = (0.5, 0, 0)", "least_direct_gap_eV": 3.24, "least_direct_gap_at": "zone-boundary point k = (0, 0.5, 0.5)", "band_gap_with_spin_orbit_eV": 2.89}, "ground_state": {"method": "r²SCAN+rVV10", "program": "dft", "energy_above_hull_meV_per_atom": 472, "band_gap_eV": 2.1, "magnetic_order": "none"}, "notes_on_the_results": {"notes": ["Spin–orbit coupling doesn't change the gap in r²SCAN on this structure, and so is taken not to change HSE06's."]}, "run_times": {"this_property": ["HSE06 single point with band energies (36 atoms, 32 k-points, bands at 4 k-points): 23 s on 16 vCPUs (AMD EPYC).", "r²SCAN single point, 2 runs (36 atoms): 6 s (32 k-points) and 15 s (126 k-points) on 16 vCPUs (AMD EPYC).", "r²SCAN single point with band energies, 3 runs (36 atoms, 32 k-points): from 6 s (bands at 15 k-points) to 12 s (bands at 53 k-points) on 16 vCPUs (AMD EPYC), summing to 30 s.", "r²SCAN+SOC single point with band energies (36 atoms, 32 k-points, with a search for the band edges over many further k-points): 22 s on 16 vCPUs (AMD EPYC).", "Together these used 26 vCPU-minutes.", "Of these, the runs added for a study of the band edges with spin–orbit coupling (methods run: r²SCAN, r²SCAN+SOC) used 19 vCPU-minutes.", "A calculation may also rest on runs that weren't added for it."]}}